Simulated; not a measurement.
{"material": "amorphous As₂₅Sb₁₄Se₆₁", "nominal_atomic_percent": {"As": 25.0, "Sb": 14.0, "Se": 61.0}, "how_its_cells_were_made": "A learned potential (a NEP) cooled 6 melts of about 100 atoms (starting temperature 1200 K) at 0.7 K/ps, under 0.3 GPa, and another, PET-MAD, annealed them. VASP, in r²SCAN+rVV10 without spin, then relaxed each glass's atoms and volume at 0 K. The melts were cooled under a load, which was chosen to bring six trial glasses near their measured densities. So fast a quench leaves more disorder than a real glass has, and the composition may really crystallise or unmix.", "cell": "Number 1 of 6. One cell's values scatter about the glass's.", "atoms_in_the_cell": {"As": 24, "Sb": 14, "Se": 60}, "structure": {"method": "A learned potential's quench, last relaxed in r²SCAN+rVV10 by our DFT code.", "cubic_cell_side_angstrom": 14.381, "positions_angstrom": {"As": [[12.85, 2.64, 1.5], [3.22, 6.34, 13.49], [3.78, 11.58, 2.26], [13.25, 13.14, 13.76], [6.52, 4.69, 0.04], [11.39, 10.11, 11.25], [1.95, 9.06, 5.46], [8.08, 10.95, 10.11], [4.85, 14.33, 14.05], [11.88, 0.77, 13.21], [13.72, 11.83, 5.9], [12.82, 0.59, 10.88], [9.48, 9.96, 2.97], [9.05, 6.69, 1.33], [7.46, 0.71, 7.45], [2.08, 8.59, 1.36], [13.19, 3.57, 9.31], [3.25, 5.44, 6.34], [7.17, 12.66, 2.57], [4.63, 10.35, 8.59], [10.47, 12.08, 7.72], [3.21, 14.08, 5.04], [4.09, 3.17, 12.76], [7.24, 0.58, 11.02]], "Sb": [[3.5, 9.85, 12.26], [8.18, 0.75, 0.3], [8.48, 4.7, 7.53], [5.55, 6.29, 9.01], [5.17, 8.37, 3.6], [11.6, 6.64, 10.25], [11.53, 6.84, 3.39], [14.13, 8.3, 12.83], [1.69, 3.17, 3.84], [13.26, 1.18, 6.12], [12.24, 5.56, 6.65], [9.76, 1.01, 4.45], [10.31, 3.71, 13.45], [3.88, 13.89, 9.91]], "Se": [[9.36, 2.79, 1.35], [0.26, 14.1, 1.08], [1.12, 10.46, 13.18], [6.2, 9.39, 10.24], [1.17, 4.18, 6.17], [9.43, 13.44, 2.39], [11.0, 3.97, 10.2], [1.07, 10.65, 7.12], [11.74, 10.5, 6.49], [6.36, 14.29, 4.16], [8.72, 9.01, 0.84], [4.29, 0.6, 3.09], [2.68, 10.79, 10.0], [5.06, 9.73, 1.38], [13.6, 3.78, 3.52], [0.6, 1.99, 0.55], [7.37, 2.34, 12.62], [3.01, 1.0, 12.91], [2.61, 7.5, 11.48], [7.44, 4.76, 9.93], [10.78, 2.16, 6.98], [3.73, 4.46, 8.46], [3.43, 12.42, 14.33], [13.99, 5.87, 9.53], [12.11, 14.33, 4.17], [5.42, 1.61, 9.82], [9.23, 9.09, 11.22], [12.43, 4.67, 0.25], [5.5, 12.58, 8.3], [4.11, 10.18, 5.19], [3.92, 1.43, 6.53], [6.81, 5.97, 2.04], [8.63, 13.56, 5.86], [2.03, 4.4, 12.66], [7.5, 10.79, 4.08], [11.0, 12.23, 10.33], [14.3, 7.61, 1.12], [9.1, 6.1, 13.37], [1.08, 0.6, 4.27], [2.88, 7.1, 3.13], [2.45, 7.52, 7.32], [14.27, 2.49, 11.17], [1.54, 10.69, 2.5], [8.66, 10.48, 7.82], [13.08, 9.15, 9.97], [6.14, 13.18, 12.29], [10.55, 7.12, 7.91], [7.18, 2.68, 6.17], [9.38, 8.02, 4.35], [13.32, 7.41, 5.19], [9.51, 1.16, 8.72], [11.99, 9.72, 13.5], [4.52, 3.55, 0.77], [0.02, 13.32, 11.64], [5.52, 6.2, 12.75], [2.34, 0.71, 8.11], [9.85, 13.92, 13.04], [13.47, 13.45, 7.66], [10.5, 4.86, 4.75], [6.71, 6.43, 6.66]]}}, "density": {"method": "The volume that VASP's r²SCAN+rVV10 gave after the learned potential's quench.", "known_error": "It was about 4% under the measured density in 32 chalcogenide glasses and films.", "g_per_cm3": 4.6}, "thermal_conductivity": {"method": "Calculated by the harmonic theory of Allen and Feldman, in r²SCAN+rVV10 without spin, by our plane-wave PAW DFT code. That relaxed the cell's atoms again at its volume, to 0.003 eV/Å, and found its force constants by perturbation theory, at 300 eV and Γ. They were interpolated to 4×4×4 wavevectors, with the long-ranged forces of the Born charges. A mode's diffusivity sums its couplings to the others by the heat flux, and we gave that sum's delta function a Gaussian's standard deviation of 0.37 meV, which is four spacings of the lower half of the modes. The modes have Bose–Einstein statistics, and the structure is frozen at every temperature. Anharmonicity, the long free paths of sound waves, any electrons' heat and a film's interfaces are left out.", "known_error": "It usually reads low, and it failed its check on changes. For about 35 chalcogenide glasses and films at room temperature, it gave a median of about 0.75 of the measured value, and 0.6 to 1.15 for eight in ten. Most bulk selenides read about 0.7, as did Ge₂Sb₂Te₅, the best-measured film, while one laboratory's films and two Te-rich glasses mostly read high. It followed the changes among bulk Ge–Ga–Se glasses, but among like tellurides it did worse than assuming none. Other temperatures are unchecked, and many such glasses soften or crystallise below 600 K.", "at_300_k_w_per_m_k": 0.149, "along_x_y_and_z_at_300_k_w_per_m_k": [0.169, 0.149, 0.128], "by_temperature_w_per_m_k": {"100 K": 0.134, "150 K": 0.142, "200 K": 0.146, "250 K": 0.148, "300 K": 0.149, "400 K": 0.15, "500 K": 0.151, "600 K": 0.151}}, "run_times": ["r²SCAN+rVV10 relaxation, perturbation theory with a field and Allen–Feldman sums in our DFT code (98 atoms): 958 s on 16 vCPUs (AMD EPYC)."]}